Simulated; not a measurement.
{"formula": "MgCoF6", "space_group": "R-3", "property": "dielectric response", "method": {"name": "r²SCAN+U (U = 2.3 eV on Co) finite displacements for the vibrations and the Born charges, by forces and Berry phases, and HSE06 perturbation theory for the electronic permittivity, at 0 K, in its magnetic order and averaged over that order's domains", "program": "dft", "known_error": "In our tests of this method on magnetic insulators in which HSE06 gave a value, most of them with a U, the electronic permittivity was typically 5% from the measured one (12 crystals, whose mean errors reached 10%), and the static one typically 7% (15, many measured at room temperature, whose mean errors reached 21%)."}, "notes": ["Perturbation theory here doesn't take r²SCAN with spin, so the electronic permittivity is HSE06's, on the same structure.", "The indices and the reflectance, at normal incidence, hold well below the gap and above the vibrations, and the polarisability is by Clausius and Mossotti's relation. A single permittivity is a mean over directions, and the single index and the reflectance follow from the mean electronic permittivity. The principal indices are listed lowest first, and the birefringence is their spread.", "Tensors have x along a and y in the plane of a and b, and a Born tensor is that of the atom at its site's listed position, with a row for each direction of the field.", "The listed frequencies are harmonic, at Γ and transverse, with each degenerate set given once. Stability away from Γ wasn't calculated.", "The remaining notes are on the crystal's structure and ground state.", "In our tests on five chlorides and bromides, the gap in r²SCAN with a U was up to 1.5 eV too narrow. We have tested no fluoride, whose gap may be several eV too narrow.", "r²SCAN+U can choose the wrong magnetic order, or give one to a crystal that really has none."], "caution": "The crystal's structure or ground state is in some doubt; see the notes after the results.", "values": {"static_permittivity": 5.31, "electronic_permittivity": 2.62, "ionic_permittivity": 2.69, "refractive_index": 1.62, "principal_refractive_indices": [1.614, 1.614, 1.627], "birefringence": 0.012, "reflectance_below_the_gap": 0.056, "electronic_polarisability_Å3_per_formula_unit": 7.49, "static_permittivity_tensor": [[5.06, 0, 0], [0, 5.06, 0], [0, 0, 5.81]], "electronic_permittivity_tensor": [[2.61, 0, 0], [0, 2.61, 0], [0, 0, 2.65]], "born_charges_e": [{"site": "Mg", "mean": 2.56, "tensor": [[2.46, -0.59, 0], [0.59, 2.46, 0], [0, 0, 2.75]]}, {"site": "Co", "mean": 3.09, "tensor": [[3.07, 0.1, 0], [-0.1, 3.07, 0], [0, 0, 3.14]]}, {"site": "F", "mean": -0.94, "tensor": [[-0.94, -0.34, 0.46], [-0.51, -0.91, 0.47], [0.52, 0.41, -0.98]]}], "infrared_active_frequencies_cm-1": [213, 251, 301, 314, 399, 418, 617, 634], "permittivity_that_each_adds": [0.27, 0.49, 0.65, 0.13, 0.19, 0.25, 0.25, 0.46], "other_optical_frequencies_cm-1": [145, 205, 317, 329, 495, 629], "highest_polar_longitudinal_frequency_cm-1": 727}, "structure": {"cell": {"a": 4.889, "c": 12.969}, "sites": [["Mg", "3a", 0, 0, 0], ["Co", "3b", 0, 0, 0.5], ["F", "18f", 0.0223, 0.382, 0.2456]], "relaxed_in": "r²SCAN+U (U = 2.3 eV on Co)", "starting_structure": "a calculated one from the Materials Project"}, "ground_state": {"method": "r²SCAN+U", "program": "dft", "energy_above_hull_meV_per_atom": 0, "magnetic_order": "antiferromagnetic", "kind_of_order_is_decided_in_this_method": false}, "notes_on_the_results": {"notes": ["Of the 2.69 that the ions add to the mean permittivity, 0.65 comes from the vibration at 301 cm⁻¹ (kinetic energy 52% Mg, 37% F and 11% Co), 0.49 from that at 251 cm⁻¹ (59% F and 41% Mg) and 0.46 from that at 634 cm⁻¹ (60% F and 40% Co). The lowest vibration that adds 0.1 or more is at 213 cm⁻¹ (92% F), and adds 0.27. The polar vibrations' mean frequency, weighted by what each adds and taken over inverse squares, is 318 cm⁻¹.", "The lowest optical vibration's kinetic energy is 100% F, and the highest one's 60% F and 40% Co.", "The structure's symmetry forbids piezoelectricity.", "For comparison, the crystal was relaxed again and calculated wholly in PBEsol, with a U of 3.32 eV on Co. Its volume there is 1.9% larger. Its gap on the k-mesh is then 1.45 eV. That gives a mean electronic permittivity of 3.11 and a static one of 6.04, with the lowest vibration at 130 cm⁻¹. That relaxation, and any run in PBEsol with phonons or Berry phases, count in this record's times, but not in its values.", "The remaining notes are on the crystal's structure and ground state.", "The magnetic order is undecided, since the lowest states are too close to rank with confidence.", "The gap depends on the order: in r²SCAN+U and on the same k-points, another state, with a net moment of 1.0 μB per formula unit, has a gap that is 0.16 eV narrower."]}, "run_times": {"this_property": ["r²SCAN+U finite-difference Γ-point phonons with their ground state (16 atoms, 90 k-points, spin-polarised): 3.3 min on 16 vCPUs (AMD EPYC).", "r²SCAN+U single point with Berry-phase polarisation, 25 runs (16 atoms, 144 k-points, spin-polarised): 10 to 42 s each on 16 vCPUs, summing to 9.5 min.", "HSE06 single point (16 atoms, 24 k-points, spin-polarised): 3.4 min on 16 vCPUs (Intel Xeon).", "HSE06 DFPT permittivity and Born charges with their ground state (16 atoms, 24 k-points, further k-points of its own for the field's response, spin-polarised): 3.3 min on 16 vCPUs (AMD EPYC).", "PBEsol+U single point, 4 runs (16 atoms, spin-polarised): from 10 s (32 k-points, light settings) to 20 s (60 k-points) on 4 vCPUs (AMD EPYC), summing to 53 s.", "PBEsol+U single point (16 atoms, 210 k-points, spin-polarised): 13 s on 16 vCPUs (AMD EPYC).", "PBEsol+U search for the lowest filling of the orbitals, 2 runs (16 atoms, 18 k-points, spin-polarised, light settings): 8 to 62 s each on 4 vCPUs (AMD EPYC).", "PBEsol+U relaxation (16 atoms, 60 k-points, spin-polarised, 7 steps): 13 s on 16 vCPUs (AMD EPYC).", "PBEsol+U single point with band energies, 3 runs (16 atoms, 210 k-points, spin-polarised): from 16 s (bands at 17 k-points) to 27 s (bands at 103 k-points) on 16 vCPUs, summing to 66 s.", "PBEsol+U DFPT Γ-point phonons, permittivity and Born charges with their ground state (16 atoms, 120 k-points, further k-points of its own for the field's response, spin-polarised): 66 s on 16 vCPUs (AMD EPYC).", "Together these used 6.0 vCPU-hours."]}}